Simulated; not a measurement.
{"formula": "K2GaAsI6", "space_group": "R3", "property": "electric field gradients and quadrupole couplings", "method": {"name": "r²SCAN+rVV10", "program": "dft", "known_error": "In our tests on 74 crystals, 83 quadrupole couplings of various elements lay typically 10% from the measured ones, and within 25% four times in five, though small ones can be far off."}, "notes": ["The gradients are for atoms at rest. Vzz is the tensor's principal value of largest size. A coupling is the size of eQVzz/h, for the isotope's tabulated quadrupole moment Q (Stone, IAEA, INDC(NDS)-0833, 2021). A site's number counts its element's sites in the structure's order.", "Spin–orbit coupling is left out, which can move the gradients at and beside I. In our tests it moved some heavy elements' by next to nothing, and Bi's in Bi₂Se₃ by over half.", "The remaining notes are on the crystal's structure and ground state.", "The ground state's two gaps alone don't show whether spin–orbit coupling has inverted the bands.", "With spin–orbit coupling a gap in r²SCAN+rVV10 is usually too narrow, unless the bands are inverted, so it needn't be nearer the real one than the gap without."], "caution": "The crystal's structure or ground state is in some doubt; see the notes after the results.", "structure": {"cell": {"a": 8.216, "c": 19.959}, "sites": [["K", "3a", 0, 0, 0], ["K", "3a", 0, 0, 0.496], ["Ga", "3a", 0, 0, 0.2313], ["As", "3a", 0, 0, 0.7292], ["I", "9b", 0.0116, 0.4366, 0.4752], ["I", "9b", 0.1004, 0.7546, 0.3104]], "relaxed_in": "r²SCAN+rVV10", "starting_structure": "a guess, made by putting other elements into a known structure and scaling its cell"}, "values": {"sites": {"K1": {"Vzz_1e21_V_per_m2": 0.8, "asymmetry": 0.0, "isotope": "39K", "quadrupole_coupling_size_MHz": 1.16, "highest_NQR_line_MHz": 0.58}, "K2": {"Vzz_1e21_V_per_m2": 0.63, "asymmetry": 0.0, "isotope": "39K", "quadrupole_coupling_size_MHz": 0.919, "highest_NQR_line_MHz": 0.46}, "Ga": {"Vzz_1e21_V_per_m2": 0.44, "asymmetry": 0.0, "isotope": "69Ga", "quadrupole_coupling_size_MHz": 1.84, "highest_NQR_line_MHz": 0.919}, "As": {"Vzz_1e21_V_per_m2": -0.22, "asymmetry": 0.0, "isotope": "75As", "quadrupole_coupling_size_MHz": 1.63, "highest_NQR_line_MHz": 0.815}, "I1": {"Vzz_1e21_V_per_m2": 56.0, "asymmetry": 0.04, "Vzz_axis": "towards a neighbouring As", "isotope": "127I", "quadrupole_coupling_size_MHz": 931, "highest_NQR_line_MHz": 279}, "I2": {"Vzz_1e21_V_per_m2": 50.6, "asymmetry": 0.04, "Vzz_axis": "towards a neighbouring As", "isotope": "127I", "quadrupole_coupling_size_MHz": 841, "highest_NQR_line_MHz": 252}}}, "ground_state": {"method": "r²SCAN+rVV10", "program": "dft", "energy_above_hull_meV_per_atom": 157, "magnetic_order": "none"}, "notes_on_the_results": {"notes": ["By Löwdin's projections, I1's p orbital along the axis of Vzz holds 1.46 electrons, and the two across it 1.92 each on average; I2's p orbital along the axis of Vzz holds 1.49 electrons, and the two across it 1.91 each on average. These counts move charge from anions to cations, so they compare only between sites with like neighbours, and to about 0.03 electron. In our tests such counts followed large changes of a gradient, but not always those of about 10%.", "The remaining notes are on the crystal's structure and ground state.", "The crystal's relaxation moved far from the starting structure.", "In r²SCAN+rVV10, a gap as narrow as this crystal's is often half the real one, or less."]}, "run_times": {"this_property": ["r²SCAN+rVV10 single point with electric field gradients (10 atoms, 5×5×5 k-mesh): 39 s on 4 vCPUs (Intel Xeon).", "r²SCAN+rVV10 single point (10 atoms, 5×5×5 k-mesh): 50 s on 4 vCPUs (Intel Xeon).", "Together these used 5.9 vCPU-minutes."]}}